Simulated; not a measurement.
{"formula": "AgNiSe2", "space_group": "P6_3/mmc", "property": "electric field gradients and quadrupole couplings", "method": {"name": "r²SCAN", "program": "our DFT code", "known_error": "In our tests on 74 crystals, none a known magnet or with a U, 83 quadrupole couplings lay typically 10% from the measured ones, but small ones can be far off, and in four salts with nearly degenerate d orbitals Fe's Mössbauer splittings were mostly 1.6 to 3 times too large."}, "notes": ["The gradients are for atoms at rest. Vzz is the tensor's principal value of largest size. A coupling is the size of eQVzz/h, for the isotope's tabulated quadrupole moment Q (Stone, IAEA, INDC(NDS)-0833, 2021).", "The gradient at Ni is less sure than the known error says. In our repeats of gradients over 0.3 × 10²¹ V/m² that passed our other checks, our DFT code's and VASP's sizes differed by over a quarter at 17 of 48 sites of Ni and 12 of 44 of Ir, against 4% of all others.", "The gradients are those of the magnetic state, whose order, uneven filling of the orbitals or slight distortion can give a site a gradient or an asymmetry that the structure's symmetry forbids. Where it makes a site's atoms differ, the largest is given. An NQR line leaves out the hyperfine field of that order, which would split it.", "The remaining notes are on the crystal's structure and ground state.", "Without a U, r²SCAN can turn an insulating sulfide or selenide with moments into a metal, as r²SCAN did GaV₄S₈ in our tests, though most such metals had no gap in HSE06 either.", "r²SCAN can give a metal moments that are too large, or that the real one lacks, and can choose the wrong order."], "caution": "Some of these results are doubtful; see the notes after them.", "structure": {"cell": {"a": 3.561, "c": 15.085}, "sites": [["Ag", "2c", "1/3", "2/3", 0.25], ["Ni", "2a", 0, 0, 0], ["Se", "4f", "1/3", "2/3", 0.085]], "relaxed_in": "r²SCAN", "starting_structure": "a calculated one from the Alexandria database"}, "values": {"sites": {"Ag": {"Vzz_1e21_V_per_m2": -17.3, "asymmetry": 0.0}, "Ni": {"Vzz_1e21_V_per_m2": 2.54, "asymmetry": 0.0, "Vzz_axis": "along c", "isotope": "61Ni", "quadrupole_coupling_size_MHz": 9.94, "highest_NQR_line_MHz": 4.97}, "Se": {"Vzz_1e21_V_per_m2": 0.61, "asymmetry": 0.0}}}, "ground_state": {"method": "r²SCAN", "program": "our DFT code", "energy_above_hull_meV_per_atom": 59, "magnetic_order": "antiferromagnetic"}, "notes_on_the_results": {"notes": ["By Löwdin's projections, Ni's d orbitals hold 8.63 electrons, and dxy + dx²−y² − (dxz + dyz)/2 − dz² is +0.04, with z along the axis of Vzz. These counts move charge from anions to cations, so they compare only between sites with like neighbours, and to about 0.03 electron. A positive imbalance makes Vzz more positive, but uneven p orbitals, which aren't counted, often outweigh it.", "At Ag and Se, a coarser mesh of k-points may change the gradient by up to a quarter, or by 0.04 × 10²¹ V/m² where it is small.", "The remaining notes are on the crystal's structure and ground state.", "The Ni ions lie on a symmetry axis and, by a rough count from the net moment, may have their d level partly filled, and no run started from a Jahn–Teller distortion that alternates from ion to ion. So r²SCAN could have missed a gap that needs such a distortion, or an order of the orbitals or charges."]}, "run_times": {"this_property": ["Our DFT code, r²SCAN single point with electric field gradients, 2 runs (8 atoms, spin-polarised): 35 s (1,620 k-points) and 54 s (3,174 k-points) on 16 vCPUs.", "Our DFT code, r²SCAN single point (8 atoms, 784 k-points, spin-polarised): 33 s on 16 vCPUs (Intel Xeon).", "Together these used 33 vCPU-minutes."]}}